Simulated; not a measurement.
{"formula": "C2H12N6O6S2Zn", "space_group": "Fdd2", "property": "refractive index and optical absorption", "method": {"name": "r²SCAN+rVV10 by independent particles, moved to HSE06's gap, without excitons, local fields, phonons or spin–orbit coupling", "program": "dft", "known_error": "In our tests on 54 crystals with direct gaps over 1.2 eV, it missed the refractive index measured below the gap by 3% on average, while Abbe numbers were about a quarter too high, and absorption near the edge was often only half the measured."}, "notes": ["The onsets share the error of HSE06's gap. In our tests on 19 crystals other than halides to which it gave over 6 eV, HSE06 missed the measured gap, mostly an edge of absorption, by 0.65 eV on average, and was usually too narrow.", "The remaining notes are on the crystal's structure and ground state.", "The gap in r²SCAN+rVV10 is typically 20 to 30% too narrow, by our tests."], "values": {"refractive_index_at_long_wavelengths": 1.59, "electronic_permittivity": 2.54, "refractive_index_at_589_nm": 1.61, "refractive_index_at_589_nm_by_polarisation": {"along a": 1.59, "along b": 1.62, "along c": 1.63}, "birefringence_at_long_wavelengths": 0.045, "birefringence_at_589_nm": 0.047, "abbe_number": 49, "onset_of_direct_absorption_at_1_per_μm_eV": 6.43, "onset_above_band_gap_eV": 0.11, "onset_of_direct_absorption_at_10_per_μm_eV": 6.56, "direct_absorption_at_589_nm_per_μm": 0, "efficiency_of_an_ideal_solar_cell_0.5_μm_thick_by_direct_absorption_percent": 0.0}, "structure": {"cell": {"a": 11.853, "b": 14.313, "c": 14.194}, "sites": [["Zn", "8a", 0, 0, 0.0019], ["C", "16b", 0.118, 0.1147, 0.5629], ["O", "16b", 0.0379, 0.0932, 0.0964], ["O", "16b", 0.0998, 0.2247, 0.0009], ["O", "16b", 0.1195, 0.2272, 0.1717], ["N", "16b", 0.0405, 0.1144, 0.6307], ["N", "16b", 0.0554, 0.2966, 0.8103], ["N", "16b", 0.1195, 0.1822, 0.4987], ["H", "16b", 0.0156, 0.3325, 0.1366], ["H", "16b", -0.0013, 0.2928, 0.7569], ["H", "16b", 0.0511, 0.0695, 0.6851], ["H", "16b", 0.0608, 0.2444, 0.858], ["H", "16b", 0.0531, 0.227, 0.4962], ["H", "16b", 0.076, 0.4277, 0.6938], ["S", "16b", 0.115, 0.4142, 0.332]], "relaxed_in": "r²SCAN+rVV10", "starting_structure": "a measured one from the Crystallography Open Database"}, "ground_state": {"method": "r²SCAN+rVV10", "program": "dft", "energy_above_hull_meV_per_atom": 83, "magnetic_order": "none"}, "notes_on_the_results": {"notes": ["Every transition is moved up by 1.15 eV, which makes the least direct gap 6.33 eV, as in HSE06. That is also its band gap, to within 0.02 eV.", "The transition across r²SCAN+rVV10's least direct gap, at Γ, is weak: its Kane energy 2|p|²/m is 0.18 eV, as a mean over polarisations (0.54 along a, 0.00 along b and 0.00 along c). That is summed over the 2 transitions within about 0.03 eV of the lowest. The first transition at that point whose mean Kane energy is 1 eV or more lies 0.73 eV higher.", "Some polarisation reaches 1 per μm at 6.37 eV, and at 6.48 eV all of them do, a spread of 0.11 eV. By axis, it is first reached at 6.37 eV along a, 6.48 eV along b and 6.43 eV along c.", "Up to 13 eV, the mean ε₂, smoothed, has peaks of 1.1 at 6.7 eV and 3.9 at 7.9 eV."]}, "run_times": {"this_property": ["HSE06 single point with band energies (58 atoms, 2×2×2 k-mesh, bands at 1 k-point): 42 s on 16 vCPUs (AMD EPYC).", "r²SCAN+rVV10 single point with independent-particle optics, 2 runs (58 atoms, 3×3×3 k-mesh): 35 s (1 k-point for the optics, 96 empty bands) and 5.2 min (144 empty bands) on 16 vCPUs (AMD EPYC).", "Together these used 1.7 vCPU-hours."]}}